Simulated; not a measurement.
{"material": "amorphous Sr₀.₉Mg₀.₁O₁ on GaN", "family": "amorphous insulators on GaN and silicon carbide", "design": {"channel": "GaN", "host": "Sr", "guest": "Mg", "share": 0.1, "nitrogen": 0}, "what": "one periodic stack of amorphous Sr₀.₉Mg₀.₁O₁ and GaN(0001), with two interfaces", "formula": "Ga120Mg5Sr49H18N120O63", "method": "Quenched from the melt with the learned potential PET-MAD, and partly relaxed in r²SCAN with the channel's inner planes held. The barriers use this stack's line-up, HSE06 edges for the channel, and dielectric-dependent PBE0 edges for the vibrating glass. The channel is two mirrored halves, whose backs are capped with hydrogen and face each other across a gap.", "check_against_measurements": {"summary": "Barriers for holes were compared with 18 photoemission values from three groups, mostly of simple oxides on GaN. A change of insulator within one group's values was 0.63 eV off, against 1.03 eV for predicting no change, but among the metal oxides alone it was hardly better than predicting no change. Barriers for electrons failed the same check (1.6 eV off, no better than no change), and oxynitrides, the interface's own dipole and the other properties are unchecked.", "properties": {"barrier for holes": {"bar": "missed, with an error in a change of 0.63 eV, where 0.5 was allowed and predicting no change gives 1.03", "least_change_taken_as_resolved": "0.65 eV"}}, "failed": {"barrier for electrons": "an error in a change of 1.63 eV, against a bar of 0.50 and 1.60 for predicting no change"}}, "known_limit": "Against 12 measured cases on GaN and SiC, ten of this method's conduction edges were within about 0.8 eV, as often high as low. MgO's was about 3 eV too low, and that of an oxide of Al and Ti 1.5 eV too high. So a change in the barrier for electrons between insulators was no better than predicting none.", "caveats": ["By our own rule, a cell is partly crystallised if its cations' strongest Bragg peak is over half a perfect crystal's. Glassy ones have 0.15 to 0.4 of it, and some lie between.", "The hybrid's gaps of these glasses can miss those of real films by about 2 eV either way. Silica's is 9.9 eV against a measured 8.9 (Afanas'ev and Stesmans, 2000), and MgO's barriers on GaN are 2.3 eV for holes and 0.1 for electrons, against a measured 1.2 and 2.8 (Supardan and colleagues, 2019)."], "quench_ps": 13.8, "partly_crystallised": false, "strongest_bragg_peak_of_the_cations": 0.349, "barriers_ev": {"electrons": 1.012, "holes": 0.147}, "r2scan_gap_at_one_k_point_ev": 1.648, "largest_force_left_ev_angstrom": 0.131, "structure_from_learned_potential": {"lattice_angstrom": [[9.567, 5.524, 0.0], [-9.567, 5.524, 0.0], [0.0, 0.0, 52.51]], "sites_fractional": [["Ga", 0.9911, 0.5131, 0.5328], ["Ga", 0.1741, 0.836, 0.5362], ["Ga", 0.991, 0.9835, 0.5352], ["Ga", 0.1614, 0.3365, 0.5356], ["Ga", 0.3387, 0.6631, 0.5373], ["Ga", 0.3248, 0.1732, 0.5365], ["Ga", 0.5094, 0.5061, 0.5343], ["Ga", 0.666, 0.8369, 0.5246], ["Ga", 0.4975, 0.0033, 0.538], ["Ga", 0.6602, 0.3268, 0.5257], ["Ga", 0.8444, 0.6584, 0.5346], ["Ga", 0.8363, 0.1696, 0.5379], ["N", 0.1722, 0.6671, 0.5233], ["N", 0.3353, 0.0085, 0.5235], ["N", 0.1534, 0.1621, 0.5232], ["N", 0.337, 0.4977, 0.5227], ["N", 0.4968, 0.8365, 0.5223], ["N", 0.4956, 0.3327, 0.5217], ["N", 0.679, 0.6733, 0.5218], ["N", 0.8354, 0.0049, 0.5221], ["N", 0.6672, 0.1622, 0.523], ["N", 0.8225, 0.4934, 0.5181], ["N", 0.0038, 0.8263, 0.5218], ["N", 0.9942, 0.341, 0.5233], ["Ga", 0.1683, 0.6676, 0.4856], ["Ga", 0.3333, 0.0014, 0.4861], ["Ga", 0.1651, 0.1664, 0.4858], ["Ga", 0.3329, 0.4996, 0.4856], ["Ga", 0.4954, 0.8334, 0.4844], ["Ga", 0.4964, 0.3325, 0.484], ["Ga", 0.6685, 0.6646, 0.4839], ["Ga", 0.8376, 0.0042, 0.4842], ["Ga", 0.6669, 0.1626, 0.4848], ["Ga", 0.834, 0.5008, 0.4821], ["Ga", 0.0013, 0.8328, 0.485], ["Ga", 0.9993, 0.3343, 0.4858], ["N", 0.0, 0.5, 0.4727], ["N", 0.1667, 0.8333, 0.4727], ["N", 0.0, 0.0, 0.4727], ["N", 0.1667, 0.3333, 0.4727], ["N", 0.3333, 0.6667, 0.4727], ["N", 0.3333, 0.1667, 0.4727], ["N", 0.5, 0.5, 0.4727], ["N", 0.6667, 0.8333, 0.4727], ["N", 0.5, 0.0, 0.4727], ["N", 0.6667, 0.3333, 0.4727], ["N", 0.8333, 0.6667, 0.4727], ["N", 0.8333, 0.1667, 0.4727], ["Ga", 0.0, 0.5, 0.4354], ["Ga", 0.1667, 0.8333, 0.4354], ["Ga", 0.0, 0.0, 0.4354], ["Ga", 0.1667, 0.3333, 0.4354], ["Ga", 0.3333, 0.6667, 0.4354], ["Ga", 0.3333, 0.1667, 0.4354], ["Ga", 0.5, 0.5, 0.4354], ["Ga", 0.6667, 0.8333, 0.4354], ["Ga", 0.5, 0.0, 0.4354], ["Ga", 0.6667, 0.3333, 0.4354], ["Ga", 0.8333, 0.6667, 0.4354], ["Ga", 0.8333, 0.1667, 0.4354], ["N", 0.1667, 0.6667, 0.4232], ["N", 0.3333, 1.0, 0.4232], ["N", 0.1667, 0.1667, 0.4232], ["N", 0.3333, 0.5, 0.4232], ["N", 0.5, 0.8333, 0.4232], ["N", 0.5, 0.3333, 0.4232], ["N", 0.6667, 0.6667, 0.4232], ["N", 0.8333, 1.0, 0.4232], ["N", 0.6667, 0.1667, 0.4232], ["N", 0.8333, 0.5, 0.4232], ["N", 0.0, 0.8333, 0.4232], ["N", 1.0, 0.3333, 0.4232], ["Ga", 0.1667, 0.6667, 0.3859], ["Ga", 0.3333, 1.0, 0.3859], ["Ga", 0.1667, 0.1667, 0.3859], ["Ga", 0.3333, 0.5, 0.3859], ["Ga", 0.5, 0.8333, 0.3859], ["Ga", 0.5, 0.3333, 0.3859], ["Ga", 0.6667, 0.6667, 0.3859], ["Ga", 0.8333, 1.0, 0.3859], ["Ga", 0.6667, 0.1667, 0.3859], ["Ga", 0.8333, 0.5, 0.3859], ["Ga", 0.0, 0.8333, 0.3859], ["Ga", 1.0, 0.3333, 0.3859], ["N", 0.0, 0.5, 0.3738], ["N", 0.1667, 0.8333, 0.3738], ["N", 0.0, 0.0, 0.3738], ["N", 0.1667, 0.3333, 0.3738], ["N", 0.3333, 0.6667, 0.3738], ["N", 0.3333, 0.1667, 0.3738], ["N", 0.5, 0.5, 0.3738], ["N", 0.6667, 0.8333, 0.3738], ["N", 0.5, 0.0, 0.3738], ["N", 0.6667, 0.3333, 0.3738], ["N", 0.8333, 0.6667, 0.3738], ["N", 0.8333, 0.1667, 0.3738], ["Ga", 0.0, 0.5, 0.3365], ["Ga", 0.1667, 0.8333, 0.3365], ["Ga", 0.0, 0.0, 0.3365], ["Ga", 0.1667, 0.3333, 0.3365], ["Ga", 0.3333, 0.6667, 0.3365], ["Ga", 0.3333, 0.1667, 0.3365], ["Ga", 0.5, 0.5, 0.3365], ["Ga", 0.6667, 0.8333, 0.3365], ["Ga", 0.5, 0.0, 0.3365], ["Ga", 0.6667, 0.3333, 0.3365], ["Ga", 0.8333, 0.6667, 0.3365], ["Ga", 0.8333, 0.1667, 0.3365], ["N", 0.1667, 0.6667, 0.3243], ["N", 0.3333, 1.0, 0.3243], ["N", 0.1667, 0.1667, 0.3243], ["N", 0.3333, 0.5, 0.3243], ["N", 0.5, 0.8333, 0.3243], ["N", 0.5, 0.3333, 0.3243], ["N", 0.6667, 0.6667, 0.3243], ["N", 0.8333, 1.0, 0.3243], ["N", 0.6667, 0.1667, 0.3243], ["N", 0.8333, 0.5, 0.3243], ["N", 0.0, 0.8333, 0.3243], ["N", 1.0, 0.3333, 0.3243], ["H", 0.3333, 1.0, 0.3049], ["H", 0.1667, 0.1667, 0.3049], ["H", 0.3333, 0.5, 0.3049], ["H", 0.5, 0.8333, 0.3049], ["H", 0.6667, 0.6667, 0.3049], ["H", 0.6667, 0.1667, 0.3049], ["H", 0.8333, 0.5, 0.3049], ["H", 0.0, 0.8333, 0.3049], ["H", 1.0, 0.3333, 0.3049], ["Ga", 0.9849, 0.4897, 0.9976], ["Ga", 0.1783, 0.8291, 0.999], ["Ga", 0.9932, 0.9842, 0.0002], ["Ga", 0.1643, 0.342, 0.9973], ["Ga", 0.3357, 0.6624, 0.9991], ["Ga", 0.3196, 0.1582, 0.9982], ["Ga", 0.5029, 0.4981, 0.9971], ["Ga", 0.6616, 0.8323, 0.0072], ["Ga", 0.5054, 0.011, 0.9987], ["Ga", 0.6666, 0.3374, 0.0068], ["Ga", 0.8428, 0.6925, 0.0022], ["Ga", 0.8417, 0.1573, 0.9981], ["N", 0.162, 0.654, 0.011], ["N", 0.3365, 0.0015, 0.012], ["N", 0.1543, 0.1651, 0.0107], ["N", 0.3396, 0.4985, 0.0116], ["N", 0.4984, 0.8395, 0.0127], ["N", 0.4931, 0.3273, 0.0114], ["N", 0.6646, 0.6659, 0.0128], ["N", 0.8331, 0.9936, 0.0137], ["N", 0.6772, 0.1725, 0.0114], ["N", 0.8301, 0.5118, 0.0122], ["N", 0.0181, 0.8361, 0.0142], ["N", 0.9926, 0.33, 0.0118], ["Ga", 0.1657, 0.6647, 0.0484], ["Ga", 0.3332, 0.0003, 0.0489], ["Ga", 0.1649, 0.1673, 0.0483], ["Ga", 0.3337, 0.4994, 0.0486], ["Ga", 0.4973, 0.8338, 0.0501], ["Ga", 0.4963, 0.3323, 0.0495], ["Ga", 0.6655, 0.6641, 0.0504], ["Ga", 0.8354, 0.0014, 0.0506], ["Ga", 0.6682, 0.1651, 0.0496], ["Ga", 0.8359, 0.503, 0.05], ["Ga", 0.0037, 0.8347, 0.0505], ["Ga", 0.9997, 0.3333, 0.0487], ["N", 0.0, 0.5, 0.0616], ["N", 0.1667, 0.8333, 0.0616], ["N", 0.0, 0.0, 0.0616], ["N", 0.1667, 0.3333, 0.0616], ["N", 0.3333, 0.6667, 0.0616], ["N", 0.3333, 0.1667, 0.0616], ["N", 0.5, 0.5, 0.0616], ["N", 0.6667, 0.8333, 0.0616], ["N", 0.5, 0.0, 0.0616], ["N", 0.6667, 0.3333, 0.0616], ["N", 0.8333, 0.6667, 0.0616], ["N", 0.8333, 0.1667, 0.0616], ["Ga", 0.0, 0.5, 0.0989], ["Ga", 0.1667, 0.8333, 0.0989], ["Ga", 0.0, 0.0, 0.0989], ["Ga", 0.1667, 0.3333, 0.0989], ["Ga", 0.3333, 0.6667, 0.0989], ["Ga", 0.3333, 0.1667, 0.0989], ["Ga", 0.5, 0.5, 0.0989], ["Ga", 0.6667, 0.8333, 0.0989], ["Ga", 0.5, 0.0, 0.0989], ["Ga", 0.6667, 0.3333, 0.0989], ["Ga", 0.8333, 0.6667, 0.0989], ["Ga", 0.8333, 0.1667, 0.0989], ["N", 0.1667, 0.6667, 0.1111], ["N", 0.3333, 1.0, 0.1111], ["N", 0.1667, 0.1667, 0.1111], ["N", 0.3333, 0.5, 0.1111], ["N", 0.5, 0.8333, 0.1111], ["N", 0.5, 0.3333, 0.1111], ["N", 0.6667, 0.6667, 0.1111], ["N", 0.8333, 1.0, 0.1111], ["N", 0.6667, 0.1667, 0.1111], ["N", 0.8333, 0.5, 0.1111], ["N", 0.0, 0.8333, 0.1111], ["N", 1.0, 0.3333, 0.1111], ["Ga", 0.1667, 0.6667, 0.1484], ["Ga", 0.3333, 1.0, 0.1484], ["Ga", 0.1667, 0.1667, 0.1484], ["Ga", 0.3333, 0.5, 0.1484], ["Ga", 0.5, 0.8333, 0.1484], ["Ga", 0.5, 0.3333, 0.1484], ["Ga", 0.6667, 0.6667, 0.1484], ["Ga", 0.8333, 1.0, 0.1484], ["Ga", 0.6667, 0.1667, 0.1484], ["Ga", 0.8333, 0.5, 0.1484], ["Ga", 0.0, 0.8333, 0.1484], ["Ga", 1.0, 0.3333, 0.1484], ["N", 0.0, 0.5, 0.1606], ["N", 0.1667, 0.8333, 0.1606], ["N", 0.0, 0.0, 0.1606], ["N", 0.1667, 0.3333, 0.1606], ["N", 0.3333, 0.6667, 0.1606], ["N", 0.3333, 0.1667, 0.1606], ["N", 0.5, 0.5, 0.1606], ["N", 0.6667, 0.8333, 0.1606], ["N", 0.5, 0.0, 0.1606], ["N", 0.6667, 0.3333, 0.1606], ["N", 0.8333, 0.6667, 0.1606], ["N", 0.8333, 0.1667, 0.1606], ["Ga", 0.0, 0.5, 0.1978], ["Ga", 0.1667, 0.8333, 0.1978], ["Ga", 0.0, 0.0, 0.1978], ["Ga", 0.1667, 0.3333, 0.1978], ["Ga", 0.3333, 0.6667, 0.1978], ["Ga", 0.3333, 0.1667, 0.1978], ["Ga", 0.5, 0.5, 0.1978], ["Ga", 0.6667, 0.8333, 0.1978], ["Ga", 0.5, 0.0, 0.1978], ["Ga", 0.6667, 0.3333, 0.1978], ["Ga", 0.8333, 0.6667, 0.1978], ["Ga", 0.8333, 0.1667, 0.1978], ["N", 0.1667, 0.6667, 0.21], ["N", 0.3333, 1.0, 0.21], ["N", 0.1667, 0.1667, 0.21], ["N", 0.3333, 0.5, 0.21], ["N", 0.5, 0.8333, 0.21], ["N", 0.5, 0.3333, 0.21], ["N", 0.6667, 0.6667, 0.21], ["N", 0.8333, 1.0, 0.21], ["N", 0.6667, 0.1667, 0.21], ["N", 0.8333, 0.5, 0.21], ["N", 0.0, 0.8333, 0.21], ["N", 1.0, 0.3333, 0.21], ["H", 0.3333, 1.0, 0.2295], ["H", 0.1667, 0.1667, 0.2295], ["H", 0.3333, 0.5, 0.2295], ["H", 0.5, 0.8333, 0.2295], ["H", 0.6667, 0.6667, 0.2295], ["H", 0.6667, 0.1667, 0.2295], ["H", 0.8333, 0.5, 0.2295], ["H", 0.0, 0.8333, 0.2295], ["H", 1.0, 0.3333, 0.2295], ["O", 0.4472, 0.3256, 0.8527], ["Sr", 0.2094, 0.5966, 0.6918], ["Sr", 0.3607, 0.4517, 0.8255], ["Sr", 0.3097, 0.8775, 0.7298], ["Sr", 0.7587, 0.2149, 0.7794], ["O", 0.5036, 0.0203, 0.5723], ["O", 0.8858, 0.8333, 0.9733], ["Sr", 0.7838, 0.5974, 0.9432], ["Sr", 0.4212, 0.9132, 0.8218], ["O", 0.8619, 0.8176, 0.6765], ["O", 0.1822, 0.8401, 0.5705], ["Sr", 0.5779, 0.3016, 0.6535], ["Sr", 0.2409, 0.2286, 0.8777], ["O", 0.8427, 0.4615, 0.7905], ["Sr", 0.7742, 0.9192, 0.7078], ["Mg", 0.0699, 0.223, 0.8001], ["Sr", 0.67, 0.0925, 0.6065], ["O", 0.7941, 0.3522, 0.6213], ["O", 0.0534, 0.7466, 0.7417], ["Sr", 0.8781, 0.8302, 0.8914], ["O", 0.5142, 0.446, 0.7929], ["O", 0.9132, 0.4711, 0.9643], ["O", 0.1558, 0.4043, 0.9659], ["O", 0.3867, 0.796, 0.9159], ["O", 0.3713, 0.3564, 0.7342], ["Sr", 0.3316, 0.053, 0.5951], ["O", 0.1412, 0.5658, 0.624], ["O", 0.1737, 0.4127, 0.7857], ["O", 0.9839, 0.0106, 0.9216], ["O", 0.4685, 0.0557, 0.6337], ["O", 0.1782, 0.8295, 0.8384], ["Sr", 0.0536, 0.5354, 0.7609], ["O", 0.4722, 0.6526, 0.6741], ["Sr", 0.1169, 0.2905, 0.7334], ["O", 0.8386, 0.2176, 0.9041], ["O", 0.8227, 0.6921, 0.6083], ["O", 0.089, 0.2252, 0.6331], ["Sr", 0.0932, 0.9846, 0.8235], ["Sr", 0.6443, 0.9483, 0.8939], ["Sr", 0.5308, 0.9039, 0.6629], ["Sr", 0.553, 0.2242, 0.8797], ["Sr", 0.8783, 0.6529, 0.7056], ["Sr", 0.9953, 0.4249, 0.5911], ["Sr", 0.2793, 0.8674, 0.8831], ["Sr", 0.6908, 0.4613, 0.5946], ["O", 0.6216, 0.4172, 0.6965], ["O", 0.4753, 0.7238, 0.8098], ["O", 0.2877, 0.6393, 0.7367], ["Sr", 0.7395, 0.5926, 0.7744], ["O", 0.3289, 0.2004, 0.6757], ["O", 0.0002, 0.6995, 0.9104], ["Sr", 0.4274, 0.2969, 0.9349], ["Sr", 0.614, 0.3385, 0.8216], ["O", 0.9193, 0.5808, 0.5622], ["O", 0.8153, 0.4034, 0.8521], ["Sr", 0.2601, 0.974, 0.6585], ["O", 0.8447, 0.1617, 0.5725], ["O", 0.1339, 0.8685, 0.62], ["O", 0.133, 0.3461, 0.6874], ["Sr", 0.1493, 0.9513, 0.9363], ["Sr", 0.0455, 0.1364, 0.5915], ["Sr", 0.8845, 0.4548, 0.894], ["Mg", 0.3971, 0.8675, 0.9502], ["Sr", 0.6873, 0.7811, 0.5838], ["O", 0.5202, 0.1278, 0.7972], ["O", 0.5152, 0.0017, 0.8637], ["O", 0.4771, 0.1367, 0.7298], ["O", 0.3881, 0.6678, 0.5704], ["O", 0.3158, 0.2184, 0.5699], ["O", 0.7263, 0.7243, 0.7377], ["Sr", 0.398, 0.5793, 0.7702], ["Sr", 0.3626, 0.4488, 0.5905], ["O", 0.8489, 0.1052, 0.9645], ["O", 0.9007, 0.3144, 0.7419], ["O", 0.9528, 0.518, 0.6801], ["O", 0.2039, 0.8171, 0.9647], ["O", 0.2883, 0.3827, 0.9122], ["Sr", 0.0532, 0.2439, 0.9315], ["Sr", 0.7311, 0.2658, 0.7106], ["O", 0.3799, 0.7001, 0.9659], ["O", 0.3145, 0.8454, 0.6856], ["O", 0.8001, 0.938, 0.8611], ["O", 0.1446, 0.3559, 0.5695], ["Sr", 0.5232, 0.5642, 0.7121], ["O", 0.0005, 0.0508, 0.7215], ["Sr", 0.3118, 0.3981, 0.6557], ["O", 0.1447, 0.1045, 0.7844], ["Sr", 0.9618, 0.6139, 0.8257], ["O", 0.8607, 0.1109, 0.8056], ["O", 0.6079, 0.851, 0.6199], ["O", 0.7005, 0.7781, 0.9228], ["Mg", 0.8305, 0.9289, 0.9466], ["O", 0.9408, 0.9148, 0.5683], ["Sr", 0.9487, 0.3182, 0.657], ["Sr", 0.7243, 0.8596, 0.8184], ["Sr", 0.7346, 0.2315, 0.945], ["O", 0.3209, 0.0883, 0.9014], ["Sr", 0.4519, 0.6136, 0.9313], ["Sr", 0.6724, 0.6981, 0.6455], ["Sr", 0.8858, 0.1861, 0.8505], ["O", 0.5291, 0.0424, 0.9644], ["O", 0.1214, 0.2303, 0.8378], ["O", 0.7483, 0.1006, 0.6805], ["Mg", 0.0062, 0.7967, 0.5892], ["Sr", 0.988, 0.9114, 0.7571], ["Sr", 0.391, 0.2179, 0.7691], ["Sr", 0.3226, 0.7709, 0.603], ["Mg", 0.4312, 0.2586, 0.7093], ["O", 0.5159, 0.4417, 0.6267], ["Sr", 0.1425, 0.5995, 0.9447], ["Sr", 0.06, 0.0997, 0.6764], ["O", 0.5732, 0.5375, 0.5668], ["Sr", 0.9779, 0.6365, 0.64], ["O", 0.5498, 0.5047, 0.9636], ["O", 0.8835, 0.7747, 0.8057], ["O", 0.6713, 0.3804, 0.9184], ["O", 0.276, 0.1405, 0.9649]]}, "structure_after_r2scan": {"lattice_angstrom": [[9.567, 5.524, 0.0], [-9.567, 5.524, 0.0], [0.0, 0.0, 52.51]], "sites_fractional": [["Ga", 0.9918, 0.5117, 0.5348], ["Ga", 0.1736, 0.8342, 0.5373], ["Ga", 0.9907, 0.9832, 0.5348], ["Ga", 0.162, 0.3344, 0.5365], ["Ga", 0.343, 0.6614, 0.5368], ["Ga", 0.327, 0.1729, 0.5357], ["Ga", 0.5132, 0.5054, 0.5339], ["Ga", 0.667, 0.8371, 0.5251], ["Ga", 0.4999, 0.0019, 0.5377], ["Ga", 0.6627, 0.3279, 0.5261], ["Ga", 0.8444, 0.6571, 0.5352], ["Ga", 0.838, 0.1695, 0.5385], ["N", 0.1734, 0.6658, 0.5241], ["N", 0.3359, 0.0064, 0.5237], ["N", 0.1544, 0.1611, 0.5231], ["N", 0.3383, 0.4948, 0.5226], ["N", 0.4979, 0.8357, 0.5218], ["N", 0.4975, 0.3321, 0.521], ["N", 0.68, 0.674, 0.5215], ["N", 0.8357, 0.0051, 0.5219], ["N", 0.6687, 0.1626, 0.5231], ["N", 0.8255, 0.4933, 0.5183], ["N", 0.0047, 0.8257, 0.5219], ["N", 0.9964, 0.3409, 0.5239], ["Ga", 0.168, 0.6672, 0.4862], ["Ga", 0.333, 0.0009, 0.4864], ["Ga", 0.1649, 0.1664, 0.4859], ["Ga", 0.3329, 0.4989, 0.4857], ["Ga", 0.4958, 0.8335, 0.4845], ["Ga", 0.4971, 0.3324, 0.484], ["Ga", 0.6689, 0.6652, 0.4841], ["Ga", 0.8375, 0.0043, 0.4845], ["Ga", 0.6672, 0.1629, 0.4851], ["Ga", 0.8344, 0.5009, 0.4826], ["Ga", 0.0015, 0.8325, 0.4853], ["Ga", 0.9995, 0.3349, 0.4864], ["N", 0.0, 0.5, 0.4727], ["N", 0.1667, 0.8333, 0.4727], ["N", 0.0, 0.0, 0.4727], ["N", 0.1667, 0.3333, 0.4727], ["N", 0.3333, 0.6667, 0.4727], ["N", 0.3333, 0.1667, 0.4727], ["N", 0.5, 0.5, 0.4727], ["N", 0.6667, 0.8333, 0.4727], ["N", 0.5, 0.0, 0.4727], ["N", 0.6667, 0.3333, 0.4727], ["N", 0.8333, 0.6667, 0.4727], ["N", 0.8333, 0.1667, 0.4727], ["Ga", 0.0, 0.5, 0.4354], ["Ga", 0.1667, 0.8333, 0.4354], ["Ga", 0.0, 0.0, 0.4354], ["Ga", 0.1667, 0.3333, 0.4354], ["Ga", 0.3333, 0.6667, 0.4354], ["Ga", 0.3333, 0.1667, 0.4354], ["Ga", 0.5, 0.5, 0.4354], ["Ga", 0.6667, 0.8333, 0.4354], ["Ga", 0.5, 0.0, 0.4354], ["Ga", 0.6667, 0.3333, 0.4354], ["Ga", 0.8333, 0.6667, 0.4354], ["Ga", 0.8333, 0.1667, 0.4354], ["N", 0.1667, 0.6667, 0.4232], ["N", 0.3333, 1.0, 0.4232], ["N", 0.1667, 0.1667, 0.4232], ["N", 0.3333, 0.5, 0.4232], ["N", 0.5, 0.8333, 0.4232], ["N", 0.5, 0.3333, 0.4232], ["N", 0.6667, 0.6667, 0.4232], ["N", 0.8333, 1.0, 0.4232], ["N", 0.6667, 0.1667, 0.4232], ["N", 0.8333, 0.5, 0.4232], ["N", 0.0, 0.8333, 0.4232], ["N", 1.0, 0.3333, 0.4232], ["Ga", 0.1667, 0.6667, 0.3859], ["Ga", 0.3333, 1.0, 0.3859], ["Ga", 0.1667, 0.1667, 0.3859], ["Ga", 0.3333, 0.5, 0.3859], ["Ga", 0.5, 0.8333, 0.3859], ["Ga", 0.5, 0.3333, 0.3859], ["Ga", 0.6667, 0.6667, 0.3859], ["Ga", 0.8333, 1.0, 0.3859], ["Ga", 0.6667, 0.1667, 0.3859], ["Ga", 0.8333, 0.5, 0.3859], ["Ga", 0.0, 0.8333, 0.3859], ["Ga", 1.0, 0.3333, 0.3859], ["N", 0.0, 0.5, 0.3738], ["N", 0.1667, 0.8333, 0.3738], ["N", 0.0, 0.0, 0.3738], ["N", 0.1667, 0.3333, 0.3738], ["N", 0.3333, 0.6667, 0.3738], ["N", 0.3333, 0.1667, 0.3738], ["N", 0.5, 0.5, 0.3738], ["N", 0.6667, 0.8333, 0.3738], ["N", 0.5, 0.0, 0.3738], ["N", 0.6667, 0.3333, 0.3738], ["N", 0.8333, 0.6667, 0.3738], ["N", 0.8333, 0.1667, 0.3738], ["Ga", 0.0, 0.5, 0.3365], ["Ga", 0.1667, 0.8333, 0.3365], ["Ga", 0.0, 0.0, 0.3365], ["Ga", 0.1667, 0.3333, 0.3365], ["Ga", 0.3333, 0.6667, 0.3365], ["Ga", 0.3333, 0.1667, 0.3365], ["Ga", 0.5, 0.5, 0.3365], ["Ga", 0.6667, 0.8333, 0.3365], ["Ga", 0.5, 0.0, 0.3365], ["Ga", 0.6667, 0.3333, 0.3365], ["Ga", 0.8333, 0.6667, 0.3365], ["Ga", 0.8333, 0.1667, 0.3365], ["N", 0.1667, 0.6667, 0.3243], ["N", 0.3333, 1.0, 0.3243], ["N", 0.1667, 0.1667, 0.3243], ["N", 0.3333, 0.5, 0.3243], ["N", 0.5, 0.8333, 0.3243], ["N", 0.5, 0.3333, 0.3243], ["N", 0.6667, 0.6667, 0.3243], ["N", 0.8333, 1.0, 0.3243], ["N", 0.6667, 0.1667, 0.3243], ["N", 0.8333, 0.5, 0.3243], ["N", 0.0, 0.8333, 0.3243], ["N", 1.0, 0.3333, 0.3243], ["H", 0.3333, 1.0, 0.3049], ["H", 0.1667, 0.1667, 0.3049], ["H", 0.3333, 0.5, 0.3049], ["H", 0.5, 0.8333, 0.3049], ["H", 0.6667, 0.6667, 0.3049], ["H", 0.6667, 0.1667, 0.3049], ["H", 0.8333, 0.5, 0.3049], ["H", 0.0, 0.8333, 0.3049], ["H", 1.0, 0.3333, 0.3049], ["Ga", 0.9855, 0.4904, 0.9975], ["Ga", 0.1777, 0.8298, 0.999], ["Ga", 0.9922, 0.9847, 0.0002], ["Ga", 0.1636, 0.3428, 0.9971], ["Ga", 0.3357, 0.6632, 0.999], ["Ga", 0.3198, 0.1588, 0.998], ["Ga", 0.5027, 0.4985, 0.9971], ["Ga", 0.6632, 0.8327, 0.0061], ["Ga", 0.5054, 0.0114, 0.9987], ["Ga", 0.6674, 0.3383, 0.0063], ["Ga", 0.8419, 0.6916, 0.0022], ["Ga", 0.841, 0.1576, 0.9982], ["N", 0.1624, 0.655, 0.011], ["N", 0.3364, 0.0021, 0.012], ["N", 0.1546, 0.1658, 0.0106], ["N", 0.3391, 0.499, 0.0115], ["N", 0.4999, 0.84, 0.0125], ["N", 0.4936, 0.3277, 0.0114], ["N", 0.6643, 0.6659, 0.0129], ["N", 0.8332, 0.9945, 0.0139], ["N", 0.677, 0.173, 0.0115], ["N", 0.8307, 0.5123, 0.0123], ["N", 0.0173, 0.8367, 0.0141], ["N", 0.9924, 0.3305, 0.0119], ["Ga", 0.1656, 0.6647, 0.0483], ["Ga", 0.3331, 0.0003, 0.0488], ["Ga", 0.1647, 0.1675, 0.0481], ["Ga", 0.3336, 0.4994, 0.0484], ["Ga", 0.4978, 0.834, 0.0497], ["Ga", 0.4963, 0.3322, 0.0492], ["Ga", 0.6654, 0.6645, 0.0502], ["Ga", 0.835, 0.0012, 0.0505], ["Ga", 0.6683, 0.1654, 0.0494], ["Ga", 0.8358, 0.5032, 0.0499], ["Ga", 0.0037, 0.8348, 0.0503], ["Ga", 0.9996, 0.3333, 0.0486], ["N", 0.0, 0.5, 0.0616], ["N", 0.1667, 0.8333, 0.0616], ["N", 0.0, 0.0, 0.0616], ["N", 0.1667, 0.3333, 0.0616], ["N", 0.3333, 0.6667, 0.0616], ["N", 0.3333, 0.1667, 0.0616], ["N", 0.5, 0.5, 0.0616], ["N", 0.6667, 0.8333, 0.0616], ["N", 0.5, 0.0, 0.0616], ["N", 0.6667, 0.3333, 0.0616], ["N", 0.8333, 0.6667, 0.0616], ["N", 0.8333, 0.1667, 0.0616], ["Ga", 0.0, 0.5, 0.0989], ["Ga", 0.1667, 0.8333, 0.0989], ["Ga", 0.0, 0.0, 0.0989], ["Ga", 0.1667, 0.3333, 0.0989], ["Ga", 0.3333, 0.6667, 0.0989], ["Ga", 0.3333, 0.1667, 0.0989], ["Ga", 0.5, 0.5, 0.0989], ["Ga", 0.6667, 0.8333, 0.0989], ["Ga", 0.5, 0.0, 0.0989], ["Ga", 0.6667, 0.3333, 0.0989], ["Ga", 0.8333, 0.6667, 0.0989], ["Ga", 0.8333, 0.1667, 0.0989], ["N", 0.1667, 0.6667, 0.1111], ["N", 0.3333, 1.0, 0.1111], ["N", 0.1667, 0.1667, 0.1111], ["N", 0.3333, 0.5, 0.1111], ["N", 0.5, 0.8333, 0.1111], ["N", 0.5, 0.3333, 0.1111], ["N", 0.6667, 0.6667, 0.1111], ["N", 0.8333, 1.0, 0.1111], ["N", 0.6667, 0.1667, 0.1111], ["N", 0.8333, 0.5, 0.1111], ["N", 0.0, 0.8333, 0.1111], ["N", 1.0, 0.3333, 0.1111], ["Ga", 0.1667, 0.6667, 0.1484], ["Ga", 0.3333, 1.0, 0.1484], ["Ga", 0.1667, 0.1667, 0.1484], ["Ga", 0.3333, 0.5, 0.1484], ["Ga", 0.5, 0.8333, 0.1484], ["Ga", 0.5, 0.3333, 0.1484], ["Ga", 0.6667, 0.6667, 0.1484], ["Ga", 0.8333, 1.0, 0.1484], ["Ga", 0.6667, 0.1667, 0.1484], ["Ga", 0.8333, 0.5, 0.1484], ["Ga", 0.0, 0.8333, 0.1484], ["Ga", 1.0, 0.3333, 0.1484], ["N", 0.0, 0.5, 0.1606], ["N", 0.1667, 0.8333, 0.1606], ["N", 0.0, 0.0, 0.1606], ["N", 0.1667, 0.3333, 0.1606], ["N", 0.3333, 0.6667, 0.1606], ["N", 0.3333, 0.1667, 0.1606], ["N", 0.5, 0.5, 0.1606], ["N", 0.6667, 0.8333, 0.1606], ["N", 0.5, 0.0, 0.1606], ["N", 0.6667, 0.3333, 0.1606], ["N", 0.8333, 0.6667, 0.1606], ["N", 0.8333, 0.1667, 0.1606], ["Ga", 0.0, 0.5, 0.1978], ["Ga", 0.1667, 0.8333, 0.1978], ["Ga", 0.0, 0.0, 0.1978], ["Ga", 0.1667, 0.3333, 0.1978], ["Ga", 0.3333, 0.6667, 0.1978], ["Ga", 0.3333, 0.1667, 0.1978], ["Ga", 0.5, 0.5, 0.1978], ["Ga", 0.6667, 0.8333, 0.1978], ["Ga", 0.5, 0.0, 0.1978], ["Ga", 0.6667, 0.3333, 0.1978], ["Ga", 0.8333, 0.6667, 0.1978], ["Ga", 0.8333, 0.1667, 0.1978], ["N", 0.1667, 0.6667, 0.21], ["N", 0.3333, 1.0, 0.21], ["N", 0.1667, 0.1667, 0.21], ["N", 0.3333, 0.5, 0.21], ["N", 0.5, 0.8333, 0.21], ["N", 0.5, 0.3333, 0.21], ["N", 0.6667, 0.6667, 0.21], ["N", 0.8333, 1.0, 0.21], ["N", 0.6667, 0.1667, 0.21], ["N", 0.8333, 0.5, 0.21], ["N", 0.0, 0.8333, 0.21], ["N", 1.0, 0.3333, 0.21], ["H", 0.3333, 1.0, 0.2295], ["H", 0.1667, 0.1667, 0.2295], ["H", 0.3333, 0.5, 0.2295], ["H", 0.5, 0.8333, 0.2295], ["H", 0.6667, 0.6667, 0.2295], ["H", 0.6667, 0.1667, 0.2295], ["H", 0.8333, 0.5, 0.2295], ["H", 0.0, 0.8333, 0.2295], ["H", 1.0, 0.3333, 0.2295], ["O", 0.4516, 0.3405, 0.8533], ["Sr", 0.202, 0.5929, 0.6907], ["Sr", 0.3566, 0.46, 0.8249], ["Sr", 0.2801, 0.866, 0.7288], ["Sr", 0.7538, 0.2134, 0.7817], ["O", 0.508, 0.0099, 0.572], ["O", 0.8788, 0.8328, 0.9738], ["Sr", 0.784, 0.601, 0.9426], ["Sr", 0.4101, 0.9141, 0.8213], ["O", 0.8439, 0.81, 0.6774], ["O", 0.1821, 0.84, 0.5717], ["Sr", 0.5654, 0.2952, 0.6534], ["Sr", 0.2449, 0.2375, 0.8769], ["O", 0.8328, 0.4611, 0.7909], ["Sr", 0.7596, 0.9135, 0.7089], ["Mg", 0.0647, 0.2238, 0.8], ["Sr", 0.6758, 0.0924, 0.6074], ["O", 0.793, 0.3519, 0.6247], ["O", 0.0276, 0.7353, 0.7425], ["Sr", 0.8774, 0.8327, 0.8913], ["O", 0.504, 0.4473, 0.7922], ["O", 0.9119, 0.4726, 0.9646], ["O", 0.1518, 0.4051, 0.9659], ["O", 0.3833, 0.7982, 0.9159], ["O", 0.3531, 0.3532, 0.7333], ["Sr", 0.3396, 0.0562, 0.594], ["O", 0.1566, 0.6076, 0.6237], ["O", 0.1589, 0.409, 0.7843], ["O", 0.9838, 0.0106, 0.9221], ["O", 0.4618, 0.0467, 0.6327], ["O", 0.1679, 0.8338, 0.8394], ["Sr", 0.0349, 0.5259, 0.76], ["O", 0.454, 0.6382, 0.673], ["Sr", 0.1011, 0.286, 0.7332], ["O", 0.8407, 0.222, 0.9043], ["O", 0.8267, 0.6926, 0.6091], ["O", 0.0578, 0.2536, 0.6305], ["Sr", 0.0757, 0.9827, 0.8242], ["Sr", 0.64, 0.9497, 0.8935], ["Sr", 0.5108, 0.8904, 0.6625], ["Sr", 0.5545, 0.2302, 0.8787], ["Sr", 0.8624, 0.6421, 0.7059], ["Sr", 0.0134, 0.4004, 0.6001], ["Sr", 0.2777, 0.8716, 0.8826], ["Sr", 0.7085, 0.4641, 0.5948], ["O", 0.603, 0.399, 0.697], ["O", 0.4606, 0.7204, 0.81], ["O", 0.2684, 0.6353, 0.7358], ["Sr", 0.7315, 0.5931, 0.774], ["O", 0.31, 0.1941, 0.6743], ["O", 0.9968, 0.7004, 0.9114], ["Sr", 0.4267, 0.299, 0.9343], ["Sr", 0.6076, 0.3445, 0.8208], ["O", 0.9182, 0.5831, 0.5623], ["O", 0.8075, 0.4006, 0.8521], ["Sr", 0.2507, 0.9737, 0.6562], ["O", 0.8443, 0.1591, 0.5729], ["O", 0.12, 0.9476, 0.6174], ["O", 0.1162, 0.3346, 0.6871], ["Sr", 0.152, 0.9541, 0.9355], ["Sr", 0.0539, 0.1209, 0.5945], ["Sr", 0.8831, 0.4572, 0.8935], ["Mg", 0.3961, 0.869, 0.9503], ["Sr", 0.688, 0.7767, 0.5837], ["O", 0.5142, 0.131, 0.7974], ["O", 0.5107, 0.0033, 0.8636], ["O", 0.4383, 0.1212, 0.7301], ["O", 0.41, 0.6661, 0.5688], ["O", 0.3253, 0.2198, 0.569], ["O", 0.7082, 0.7192, 0.7378], ["Sr", 0.3837, 0.5778, 0.769], ["Sr", 0.3762, 0.4423, 0.589], ["O", 0.8461, 0.1044, 0.9647], ["O", 0.8742, 0.2998, 0.742], ["O", 0.9544, 0.5286, 0.6798], ["O", 0.2021, 0.8184, 0.9647], ["O", 0.2869, 0.3854, 0.9125], ["Sr", 0.0524, 0.2447, 0.9311], ["Sr", 0.6813, 0.2327, 0.7144], ["O", 0.379, 0.701, 0.9658], ["O", 0.297, 0.8399, 0.6844], ["O", 0.7972, 0.9394, 0.8616], ["O", 0.1507, 0.3494, 0.5705], ["Sr", 0.5129, 0.5557, 0.7111], ["O", 0.9904, 0.0461, 0.721], ["Sr", 0.2928, 0.3949, 0.6547], ["O", 0.1334, 0.101, 0.7849], ["Sr", 0.9553, 0.6147, 0.8253], ["O", 0.8569, 0.1061, 0.8067], ["O", 0.6016, 0.8452, 0.6194], ["O", 0.6995, 0.7806, 0.9228], ["Mg", 0.8295, 0.93, 0.9465], ["O", 0.9344, 0.9126, 0.5674], ["Sr", 0.9139, 0.3034, 0.6635], ["Sr", 0.7117, 0.8561, 0.819], ["Sr", 0.7361, 0.2346, 0.9448], ["O", 0.3216, 0.0945, 0.9011], ["Sr", 0.4519, 0.616, 0.931], ["Sr", 0.6626, 0.6915, 0.6453], ["Sr", 0.8842, 0.1881, 0.8507], ["O", 0.5287, 0.0443, 0.9645], ["O", 0.1202, 0.2382, 0.8379], ["O", 0.7156, 0.0851, 0.6832], ["Mg", 0.0075, 0.8099, 0.5895], ["Sr", 0.9749, 0.9095, 0.7577], ["Sr", 0.3767, 0.2162, 0.7692], ["Sr", 0.35, 0.7781, 0.6002], ["Mg", 0.4023, 0.2468, 0.7088], ["O", 0.5113, 0.4382, 0.6264], ["Sr", 0.1403, 0.6019, 0.9438], ["Sr", 0.0462, 0.0887, 0.6767], ["O", 0.5879, 0.5312, 0.5658], ["Sr", 0.9764, 0.6374, 0.6404], ["O", 0.5488, 0.5054, 0.9637], ["O", 0.8718, 0.7725, 0.806], ["O", 0.6711, 0.3817, 0.9184], ["O", 0.277, 0.1422, 0.9648]]}, "definitions": "The barrier for holes is the channel's valence edge less the insulator's, and that for electrons is the insulator's conduction edge less the channel's. By our own rule, the glass's valence edge passes over one filled level for every 20 anions, which in oxides usually puts it 0.2 to 0.7 eV under the highest, and with nitrogen can put it further. Its conduction edge passes over up to as many empty levels that are spread over fewer than ten atoms.", "run_times": ["r²SCAN and HSE06 on the channel's crystal (4 atoms): 11 s on 16 vCPUs (Intel Xeon).", "melt, quench and vibrations of the glass with PET-MAD, 6 runs (102 atoms): 894 to 1,882 s each on 4 vCPUs (AMD EPYC, Intel Xeon).", "r²SCAN relaxation of the glass in the DFT code, 6 runs (102 atoms): 158 to 782 s each on 16 vCPUs (Intel Xeon).", "levels of the glass in the DFT code, once with HSE06 and twice with dielectric-dependent PBE0, 6 runs (102 atoms): 407 to 656 s each on 16 vCPUs (Intel Xeon).", "melt and quench of the insulator on the channel with PET-MAD, 10 runs (285 atoms): 1,253 to 2,667 s each on 16 vCPUs (AMD EPYC).", "r²SCAN relaxation of the stack in the DFT code, 10 runs (375 atoms): 675 to 1,711 s each on 16 vCPUs (Intel Xeon)."]}